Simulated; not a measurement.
{"formula": "KCeCu2Cl8", "space_group": "P-1", "property": "magnetic ground state among collinear orders", "method": {"name": "r²SCAN+U (U = 1 eV on Ce)", "program": "dft", "known_error": "On oxides and halides of Ce and uranium we have tested it on only two measured magnets, which are too few to give its error."}, "notes": ["The moments are spins alone, and a site's is that within a sphere whose radius is about 0.4 of its atom's shortest bond.", "A label such as Cl4 counts that element's sites, in the structure's order.", "r²SCAN binds monovalent Cu in halides too weakly against divalent Cu and the metal, by 0.3 to 0.5 eV for each Cu atom in our tests against measurement. So it makes the real CuCl, CuBr and CuI unstable, and halides with less Cu too stable."], "caution": "Some of these results are doubtful; see the notes after them.", "values": {"magnetic_order": "antiferromagnetic", "kind_of_order_is_decided_in_this_method": true, "net_moment_μB_per_formula_unit": 0.0, "site_moments_μB": {"Ce": [0.05, -0.05], "Cu": [0.36, -0.36], "Cl4": [0.09, -0.09]}, "list_of_orders": [{"order": "the ground state's order (spins opposed in none of the Cu–Cu pairs at 3.01 Å, none at 5.91 Å, none at 6.12 Å and all at 6.74 Å)", "energy_meV_per_magnetic_atom": -1.8}, {"order": "spins opposed in none of the Cu–Cu pairs at 3.01 Å, all at 5.91 Å, all at 6.12 Å and all at 6.74 Å", "energy_meV_per_magnetic_atom": -1.8}, {"order": "spins opposed in none of the Cu–Cu pairs at 3.01 Å, none at 5.91 Å, all at 6.12 Å and all at 6.74 Å", "energy_meV_per_magnetic_atom": -1.7}, {"order": "spins opposed in none of the Cu–Cu pairs at 3.01 Å, all at 5.91 Å, none at 6.12 Å and all at 6.74 Å", "energy_meV_per_magnetic_atom": -1.5}, {"order": "parallel spins", "energy_meV_per_magnetic_atom": 0}, {"order": "spins opposed in all of the Cu–Cu pairs at 3.01 Å, none at 5.91 Å, all at 6.12 Å and none at 6.74 Å", "energy_meV_per_magnetic_atom": 65}]}, "structure": {"cell": {"a": 6.251, "b": 6.757, "c": 8.854, "alpha": 70.37, "beta": 80.41, "gamma": 81.95}, "sites": [["K", "1a", 0, 0, 0], ["Ce", "1g", 0, 0.5, 0.5], ["Cu", "2i", 0.4673, 0.5282, 0.8289], ["Cl", "2i", 0.1102, 0.488, 0.7859], ["Cl", "2i", 0.1378, 0.8647, 0.3466], ["Cl", "2i", 0.387, 0.3064, 0.4255], ["Cl", "2i", 0.4809, 0.7631, 0.9617]], "relaxed_in": "r²SCAN+U (U = 1 eV on Ce)", "starting_structure": "a calculated one from the Alexandria database"}, "ground_state": {"method": "r²SCAN+U", "program": "dft", "energy_above_hull_meV_per_atom": 94}, "notes_on_the_results": {"notes": ["By their coarse meshes of k-points, the list's energies can be several meV off.", "Spins are parallel out to 6.25 Å, and opposed in all of the Cu–Cu pairs at 6.74 Å and in all at 6.76 Å. The spins form alternating (010) layers, 6.3 Å apart.", "This is the lowest state found from 18 collinear starts. The list's distances and energies, per Cu, are from rougher runs with fewer k-points, on the structure relaxed from parallel spins. With the full k-points, and relaxed only where that promised a gain, this state lies 1.8 meV per Cu below parallel spins. Relaxing this order promised next to no gain, so its structure is the one to which the parallel start relaxed. The list leaves out further states, from 0.0 up. In the list, the state at +65 is a metal.", "The crystal has moments on Cu, which has no U, and in our tests on such compounds the gap in r²SCAN+U was typically a third of HSE06's."]}}